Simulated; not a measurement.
{"formula": "TbNi2B2C", "space_group": "I4/mmm", "property": "surface energy and work function", "of": {"face": "(0 0 1)", "terminations": ["B, with 2 Ni at 1.09 Å beneath it as cut", "TbC, with B at 1.49 Å beneath it as cut"]}, "method": {"name": "r²SCAN on a slab", "program": "our DFT code", "known_error": "In our r²SCAN tests, work functions were 0.2 eV too low on average and up to 0.7 (37 faces of 16 crystals), and five elements' mean surface energies within 21% of measurement; compounds' are untested."}, "notes": ["The slab has no spin, so any moment that Ni would take up at the face is left out.", "The surface stress is rough: in our test on one face of a metal, it went from 0.8 to 1.9 N/m with the mesh and the thickness.", "The slab's two sides differ, so its energy and stress are their means, and any pair of numbers is in the order of the terminations.", "The slab is bare and stoichiometric. A learned potential (PET-OMat) chose its cut and starting positions, from which r²SCAN relaxed it, with its middle held. A reconstruction may have been missed, and no other thickness was tried.", "The remaining notes are on the crystal's structure and ground state.", "Tb is calculated as trivalent, with its 4f electrons held in the core, so their moment and levels are left out. Its PAW file is pslibrary's, regenerated with an added f projector that was set by agreement with VASP."], "structure": {"cell": {"a": 3.54, "c": 10.314}, "sites": [["Tb", "2a", 0, 0, 0], ["Ni", "4d", 0, 0.5, 0.25], ["B", "4e", 0, 0, 0.3554], ["C", "2b", 0, 0, 0.5]], "relaxed_in": "r²SCAN", "starting_structure": "a measured one from the Crystallography Open Database", "slab": {"atoms": 18, "thickness_A": 15.5, "surface_cell": {"a": 3.54, "b": 3.54, "gamma": 90.0}}}, "values": {"mean_surface_energy_J_per_m2": 2.07, "work_function_eV": [5.58, 2.86], "mean_tensile_surface_stress_averaged_over_directions_N_per_m": 1.0, "outer_atoms_move_out_from_slab_middle_A": [{"B": -0.32}, {"Tb": -0.04, "C": 0.04}]}, "ground_state": {"method": "r²SCAN", "program": "our DFT code", "energy_above_hull_meV_per_atom": 0, "magnetic_order_without_4f_moments": "none"}, "notes_on_the_results": {"notes": ["The cut breaks 31.9 Tb–Ni (3.13 Å) and 8.0 B–C (1.49 Å) bonds per nm², besides 31.9 Tb–B (2.91 Å) contacts, for the two new faces together."]}, "run_times": {"this_property": ["The learned potential PET-OMat, first guess at the structure, which DFT may not use (6 atoms): 8 s on 4 vCPUs (AMD EPYC).", "The learned potential PET-OMat, screening and relaxations of candidate slabs, 3 runs (at most 112 atoms): from 37 s (1 face) to 3.8 min (12 faces) on 16 vCPUs (AMD EPYC), summing to 5.3 min.", "Our DFT code, r²SCAN relaxation in a fixed cell, 4 runs (cell with vacuum): from 23 s (30 atoms, 56 k-points, 5 steps) to 2.4 min (30 atoms, 121 k-points, 6 steps) on 16 vCPUs, summing to 5.5 min.", "Our DFT code, r²SCAN single point, 5 runs: from 20 s (18 atoms, 256 k-points, cell with vacuum) to 3.5 min (60 atoms, 80 k-points, cell with vacuum) on 16 vCPUs (Intel Xeon), summing to 8.8 min.", "Our DFT code, r²SCAN single point, 3 runs (6 atoms): from 65 s (3,328 k-points) to 2.2 min (3,190 k-points) on 4 vCPUs (Intel Xeon), summing to 4.9 min.", "Together these used 5.6 vCPU-hours.", "These runs were for 4 cuts of its faces together."]}}